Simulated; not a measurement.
{"step": "Mo(PhMe)2* → Mo(cyclo[C(CH2)CHCHCHCHCH])(PhMe)* + H*", "covered_by": "CO*, 16 in the cell, or 9.1 a nm²", "abbreviations": {"PhMe": "toluene, C7H8"}, "face": "Mo(110)", "about": "Part of a network of reactions for the thermal atomic layer deposition of Mo on itself. The slab was cut from the crystal at rev-vdW-DF2's lattice (a = 3.149 Å), and is 6.7 Å thick, with its lowest 50% of atoms held. In rev-vdW-DF2's tests of this slab with Cl, CO and an adatom, a finer k-mesh than the energies' moved an energy of adsorption by up to 0.03 eV (1.5%), a wider cell (where the site was the same) by 0.02 eV (0.8%), and more held layers by 0.02 eV (0.9%), where the percentages are of those energies' mean size. ", "method": "Plane-wave PAW DFT in our DFT code. rev-vdW-DF2 made the structures and vibrations, from starts that learned potentials proposed, and r²SCAN+rVV10, optB88-vdW and RPBE are single points on those structures. optB88-vdW is close kin to rev-vdW-DF2, so their agreement shows little. RPBE has no dispersion, so it binds large fragments too weakly, to the slab and to each other. A star marks what is adsorbed. Energies are electronic, with no zero-point energy unless they say so. PET-MAD ran with D3 dispersion. The slab is Mo100, with its lowest 50 atoms held, in a cell of 1.75 nm² by 27.5 Å, with a dipole correction. Its k-mesh is 2×2 shifted for structures and 3×3 for energies, which are extrapolated from a Gaussian smearing of 0.2 eV. Each energy had a search for lower electronic states. rev-vdW-DF2's also tested for a magnet, and the other methods have spin only where it found one. In a bond or a structure the slab's atoms are marked (s) and the layer's (l), and z is from the slab's highest atom under the layer alone. Atoms count as bonded within 1.22 times the sum of their covalent radii plus 0.1 Å, and hollows of different stacking aren't told apart. Wavenumbers are with the slab held still, so by the reduced mass the stretch of a bond to one of its atoms is too low, by up to about half where that atom is much the lighter. The layer is held still too, so the stretch of a heavy atom's bond to one of its light atoms can be several times too low. The layer's copies are spectators, and whatever the equation names is added to them. Every structure has that same count, which stay whole on the slab but are arranged anew, and its energy is taken against the layer alone, as its own search arranged it, which needn't be the lowest way. What is added can squeeze the spectators into the rest of a small cell, which can cost more than on a wide face at this coverage. Only a metal atom that is added, bare or in a complex, may bond to spectators, and not if one of its ligands is their like. Any other bond to one counts as another species, and so as another step. Whether such a layer would form, or last at a process's temperature, isn't tested here. Each reactant and product is at its lowest found, in a cell of its own with the whole layer. But Mo(PhMe)2* was sought by landing the free molecule, so a lower form may lie behind a barrier. A path may pass through such a form, and the values still count from the given one.", "the_layer_alone_in_rev-vdW-DF2": {"copies_by_their_bonds": {"C to 1 Mo": 5, "C to 3 Mo": 4, "C to 2 Mo": 3, "C to 2 Mo; O to 1 Mo": 2, "C to 3 Mo; O to 1 Mo": 1, "C to 4 Mo; O to 2 Mo": 1}}, "search": "The learned potential PET-MAD began 18 scans and 40 guesses with the bonds half made, tried tops in 80 further arrangements of the spectators, and refined the lowest. DFT tried 3 of its lowest paths, and a lower one may exist. Moves between sites, of the spectators too, are taken to be faster than the step.", "known_errors": ["Against 15 barriers of small molecules on Ru, Rh, Ir and NiAl, derived from measurements (three are those of functionals that match molecular beams, one of them RPBE), the mean absolute error was 0.41 eV (46% of the mean size) in rev-vdW-DF2, 0.50 (55%) in r²SCAN+rVV10, 0.35 (39%) in optB88-vdW and 0.16 (18%) in RPBE. On average rev-vdW-DF2 put the 7 from the gas 0.56 eV (77%) too low, the 5 splittings on the surface 0.29 eV (31%) too low and the 3 recombinations 0.28 eV (22%) too high. In rev-vdW-DF2, 29 differences between them of over 0.2 eV (0.87 on average) were 58% off, and 86% had the right sign. So rev-vdW-DF2 missed our pass mark (0.2 eV and 25%, with differences under 50% off and 85% right in sign). RPBE met it. Trends between faces are barely tested. No measured case had a halogen, a precursor or a large ligand, or was on Mo or a silicide.", "In all 26 whole reactions that were checked against tabulated enthalpies (of metal halides, carbonyls and RuO₄), all four methods put the way from the gaseous precursor to the film too far uphill, by a mean 1.6 to 1.9 eV a molecule (47% to 57% of the mean size). Their spread doesn't show this error, and how it's shared among the steps is unknown.", "That check is of clean faces. Among spectators only two values were checked, water's binding among O on Ru and CO's barrier to burning among O on Rh (with 0.44 of a layer, against the measured 0.5), and the mean absolute error was 0.18 eV (20% of the mean size) in rev-vdW-DF2, 0.33 (37%) in r²SCAN+rVV10, 0.18 (21%) in optB88-vdW and 0.27 (30%) in RPBE. These are too few for a pass.", "A lower arrangement may exist. A fragment that is no step's reactant has seldom had such a start.", "Of 161 random states and tops on covered faces, a search twice as long from another seed found one lower by over 0.1 eV for 29 (18%), by 1.12 eV at most, and only a higher one for 25. It found one for 1 of the 2 that had none.", "In 14 random cases with no spin in the narrower cells, VASP's r²SCAN+rVV10 gave the saddles' heights over their two ends within 0.008 eV of this program's on average (1.0% of their mean size), and 0.04 eV at worst."], "outcome": "The top is a saddle that was converged on DFT's forces, with a negative curvature along its mode. DFT relaxations from its two sides gave the structures before and after it. Those could stop at 0.05 eV/Å, so either may be a shelf and no true minimum.", "top_above_the_reactants_eV": {"covered": {"rev-vdW-DF2": 0.28, "r²SCAN+rVV10": 0.18, "optB88-vdW": 0.36, "RPBE": 0.36, "range": "0.18 eV, 61% of their mean size (0.18 eV without RPBE)"}, "clean": {"rev-vdW-DF2": 0.41, "r²SCAN+rVV10": 0.43, "optB88-vdW": 0.47, "RPBE": 0.47}}, "top_above_the_free_molecule_eV": {"covered": {"rev-vdW-DF2": -1.68, "r²SCAN+rVV10": -2.08, "optB88-vdW": -1.58, "RPBE": 1.68, "range": "3.76 eV, 214% of their mean size (0.50 eV without RPBE)", "signs": "differ, but only by RPBE's"}, "clean": {"rev-vdW-DF2": -1.65, "r²SCAN+rVV10": -1.91, "optB88-vdW": -1.47, "RPBE": 0.51}}, "rise_of_the_top_from_the_clean_face_eV": {"rev-vdW-DF2": -0.03, "r²SCAN+rVV10": -0.17, "optB88-vdW": -0.12, "RPBE": 1.18, "range": "1.35 eV, 360% of their mean size (0.14 eV without RPBE)", "signs": "differ, but only by RPBE's"}, "rates": {"about": "By transition-state theory, at kT/h over the highest in free energy of the top and the two sides, with no tunnelling, diffusion or count of equivalent paths. Where two fragments meet, a constant is per site, and is to be multiplied by both coverages. The adsorbate's atoms vibrate harmonically on a rigid slab, with imaginary modes and those under 50 cm⁻¹ raised to that, which understates the entropy of what is loosely bound. They leave out the layer's own vibrations and the entropy of its arrangements. The products apart have no energy here, so no rise to them is counted.", "°C": [200, 300, 400], "forward": {"rev-vdW-DF2_zero_point_change_to_the_top_eV": -0.14, "rev-vdW-DF2_prefactor_over_the_top_at_300_°C_per_s": "8.9e+12", "log10_rate_constant_per_s": {"rev-vdW-DF2": [11.4, 11.7, 12.0], "r²SCAN+rVV10": [12.5, 12.6, 12.8], "optB88-vdW": [10.6, 11.1, 11.4], "RPBE": [10.6, 11.0, 11.4], "range": [1.9, 1.6, 1.4], "range_without_RPBE": [1.9, 1.5, 1.4]}}, "from_the_gas": {"about": "Of an ideal gas that is trapped at every collision, and then either leaves or takes this step, on 15 sites a nm². It assumes a free way to where the path begins, which may be a ready hole in the layer, so the real chance may be orders of magnitude lower.", "collisions_per_site_and_s_at_10_Pa": [4800.0, 4400.0, 4000.0], "log10_chance_per_collision_if_the_way_in_is_free": {"rev-vdW-DF2": [0.0, 0.0, 0.0], "r²SCAN+rVV10": [0.0, 0.0, 0.0], "optB88-vdW": [0.0, 0.0, 0.0], "RPBE": [-22.1, -19.1, -16.9], "range": [22.1, 19.1, 16.9], "range_without_RPBE": [0.0, 0.0, 0.0]}}}, "in_rev-vdW-DF2": {"apart": {"Mo(PhMe)2*": "H to 1 Mo; C to 1 Mo (×3); C to 2 Mo (×2)"}, "along_the_path": {"before": {"eV_against_the_top_on_the_structures_mesh": -0.26, "parting_C2–H5_Å": 1.15, "bonded": "H to 1 Mo; C to 1 Mo (×3); C to 2 Mo (×2)"}, "top": {"eV_against_the_top_on_the_structures_mesh": 0.0, "parting_C2–H5_Å": 1.53, "bonded": "C to 1 Mo (×6); H to 1 Mo; C to 2 Mo"}, "after": {"eV_against_the_top_on_the_structures_mesh": -0.29, "parting_C2–H5_Å": 2.19, "bonded": "C to 1 Mo (×5); H to 3 Mo; C to 2 Mo (×2)"}}, "at_the_top": {"bonds_to_the_slab_Å": {"C2–Mo(s)": [2.39], "H5–Mo(s)": [1.83], "C6–Mo(s)": [2.54], "C7–Mo(s)": [2.31], "C9–Mo(s)": [2.56], "C11–Mo(s)": [2.27], "C13–Mo(s)": [2.56, 2.67], "C15–Mo(s)": [2.32]}, "own_bonds_Å": {"Mo1–C6": 2.41, "C2–C6": 1.46, "Mo1–C7": 2.29, "C6–C7": 1.47, "Mo1–C9": 2.32, "C7–C9": 1.46, "Mo1–C11": 2.24, "C9–C11": 1.47, "Mo1–C13": 2.33, "C11–C13": 1.47, "Mo1–C15": 2.29, "C6–C15": 1.47, "C13–C15": 1.46, "Mo1–C21": 2.3, "C17–C21": 1.5, "Mo1–C22": 2.27, "C21–C22": 1.43, "Mo1–C24": 2.27, "C22–C24": 1.43, "Mo1–C26": 2.27, "C24–C26": 1.42, "Mo1–C28": 2.27, "C26–C28": 1.42, "Mo1–C30": 2.26, "C21–C30": 1.43, "C28–C30": 1.43}, "bader_charge_e": -0.16, "bader_charges_e": {"Mo1": 1.2, "C2": -0.15, "C6": -0.18, "C7": -0.3, "C9": -0.25, "C11": -0.33, "C13": -0.26, "C15": -0.31, "C17": 0.04, "C21": -0.09, "C22": -0.13, "C24": -0.12, "C26": -0.11, "C28": -0.12, "C30": -0.13}, "work_function_eV": {"the_layer_alone": 6.41, "with_it": 4.96}, "moment_of_the_cell_μB": 0.64, "wavenumbers_cm-1": "902i 40 42 47 85 92 105 141 162 172 183 198 258 278 287 289 310 314 355 379 384 388 433 444 456 462 507 524 540 546 599 612 703 729 737 762 767 795 835 843 851 863 866 870 891 916 944 952 960 972 991 1009 1045 1056 1070 1103 1108 1121 1129 1171 1186 1245 1267 1279 1305 1333 1339 1358 1370 1372 1375 1421 1424 1433 1435 1451 1469 1658 2943 3000 3021 3023 3029 3034 3045 3085 3088 3093 3094 3100 3106 3109 3126", "to_the_nearest_spectators_Å": ["H12–O(l) 1.98", "H16–O(l) 2.14", "H8–O(l) 2.24"], "structure_Å": "Mo1 0.00 0.00 3.89; C2 2.44 -1.75 2.26; H3 2.22 -2.71 2.74; H4 3.27 -1.23 2.76; H5 3.38 -2.35 1.21; C6 1.27 -0.91 2.05; C7 1.39 0.55 2.15; H8 2.32 0.98 2.52; C9 0.20 1.40 2.05; H10 0.30 2.46 2.34; C11 -1.14 0.80 2.13; H12 -2.00 1.41 2.44; C13 -1.27 -0.66 2.04; H14 -2.23 -1.10 2.34; C15 -0.08 -1.50 2.16; H16 -0.18 -2.52 2.54; C17 2.84 -0.40 5.79; H18 3.40 0.37 5.24; H19 3.11 -1.39 5.38; H20 3.19 -0.38 6.83; C21 1.36 -0.17 5.73; C22 0.44 -1.26 5.73; H23 0.83 -2.28 5.73; C24 -0.97 -1.05 5.66; H25 -1.65 -1.90 5.61; C26 -1.47 0.28 5.59; H27 -2.54 0.45 5.48; C28 -0.57 1.38 5.59; H29 -0.95 2.40 5.49; C30 0.84 1.16 5.64; H31 1.52 2.01 5.59; Mo(s) 2.33 -1.68 -0.13; Mo(s) 1.43 0.88 -0.13; Mo(s) -1.31 0.89 -0.13; Mo(s) -0.39 -1.69 -0.13; O(l) -3.64 2.52 2.58; O(l) -1.23 -4.35 2.84; O(l) 3.25 2.97 2.96"}}, "notes": ["In RPBE the reactant lies above the free molecule at this structure, so barriers and rates from that state mean little there."], "doubts": ["The barrier to getting through the layer from the gas has no estimate here, and may be what limits this step."], "run_times": ["a search for a fragment's layers with the learned potential PET-MAD (166 atoms): 9,360 s on 16 vCPUs (AMD EPYC).", "anneals by molecular dynamics, and relaxations with a learned potential, and not DFT (132 atoms): 78 s on one shared H100.", "relaxations with a learned potential, and not DFT (132 atoms): 2 s on one shared H100.", "rev-vdW-DF2 relaxation of a slab in our DFT code, 4 runs (132 atoms): 332 to 587 s each on 16 vCPUs (AMD EPYC, Intel Xeon).", "rev-vdW-DF2 single point on a slab in our DFT code, with a search for lower electronic states, 2 runs (132 atoms): 164 to 453 s each on 16 vCPUs (AMD EPYC, Intel Xeon).", "a search for a fragment's poses with the learned potential PET-MAD (131 atoms): 1,387 s on 16 vCPUs (AMD EPYC).", "a search for a step's saddles with the learned potential PET-MAD, 2 runs (131 to 163 atoms): 1,901 to 4,314 s each on 16 vCPUs (AMD EPYC).", "a search for a fragment's poses among spectators with the learned potential PET-MAD (163 atoms): 1,372 s on 16 vCPUs (Intel Xeon).", "rev-vdW-DF2 search for a saddle and its ends in our DFT code, with the learned potential PET-MAD choosing the steps (163 atoms): 9,147 s on 16 vCPUs (Intel Xeon).", "a run of our DFT code that needed more memory (132 atoms): 203 s on 16 vCPUs (AMD EPYC).", "rev-vdW-DF2 single point on a slab in our DFT code, with a search for lower electronic states, 2 runs (132 to 163 atoms): 324 to 1,333 s each on 32 vCPUs (AMD EPYC, Intel Xeon).", "r²SCAN+rVV10 single point on a slab in our DFT code, with a search for lower electronic states (132 atoms): 353 s on 16 vCPUs (AMD EPYC).", "optB88-vdW single point on a slab in our DFT code, with a search for lower electronic states (132 atoms): 203 s on 16 vCPUs (Intel Xeon).", "RPBE single point on a slab in our DFT code, with a search for lower electronic states (132 atoms): 350 s on 16 vCPUs (Intel Xeon).", "r²SCAN+rVV10 single point on a slab in our DFT code, with a search for lower electronic states (163 atoms): 433 s on 32 vCPUs (AMD EPYC).", "optB88-vdW single point on a slab in our DFT code, with a search for lower electronic states (163 atoms): 288 s on 32 vCPUs (AMD EPYC).", "RPBE single point on a slab in our DFT code, with a search for lower electronic states (163 atoms): 217 s on 32 vCPUs (AMD EPYC).", "rev-vdW-DF2 force constants of an adsorbate by finite differences in our DFT code, 6 runs (163 atoms): 2,457 to 8,543 s each on 16 vCPUs (AMD EPYC, Intel Xeon)."]}